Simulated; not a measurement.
{"material": "amorphous Ca₀.₉Si₀.₁O₁.₁ on 4H-SiC", "family": "amorphous insulators on GaN and silicon carbide", "design": {"channel": "4H-SiC", "host": "Ca", "guest": "Si", "share": 0.1, "nitrogen": 0}, "what": "one cell of amorphous Ca₀.₉Si₀.₁O₁.₁", "formula": "Ca48O58Si5", "method": "Quenched from the melt with the learned potential PET-MAD, which also gave the vibrations, and relaxed with its cell in r²SCAN (our DFT code). The gap with vibrations is from one snapshot, so its difference from the gap at rest is noisy. A gap is at Γ. It passes over one filled level for every 20 anions, and up to as many empty ones that are spread over fewer than ten atoms. Our DFT code is version 0.2.0, and VASP is version 6.6.1, in our patched build r10. PET-MAD gives forces in two ways, as the gradient of its energy and by a quicker direct prediction, which needn't agree with it. This cell was quenched with the gradient, and the glasses in the method's own check against measurements with the direct forces. The optical permittivity is from r²SCAN in VASP.", "check_against_measurements": {"summary": "Barriers for holes were compared with 18 photoemission values from three groups, mostly of simple oxides on GaN. A change of insulator within one group's values was 0.63 eV off, against 1.03 eV for predicting no change, but among the metal oxides alone it was hardly better than predicting no change. Barriers for electrons failed the same check (1.6 eV off, no better than no change), and oxynitrides, the interface's own dipole and the other properties are unchecked.", "properties": {"barrier for holes": {"bar": "missed, with an error in a change of 0.63 eV, where 0.5 was allowed and predicting no change gives 1.03", "least_change_taken_as_resolved": "0.65 eV"}}, "failed": {"barrier for electrons": "an error in a change of 1.63 eV, against a bar of 0.50 and 1.60 for predicting no change"}}, "known_limit": "Against 12 measured cases on GaN and SiC, ten of this method's conduction edges were within about 0.8 eV, as often high as low. MgO's was about 3 eV too low, and that of an oxide of Al and Ti 1.5 eV too high. So a change in the barrier for electrons between insulators was no better than predicting none.", "caveats": ["By our own rule, a cell is partly crystallised if its cations' strongest Bragg peak is over half a perfect crystal's. Glassy ones have 0.15 to 0.4 of it, and some lie between.", "The hybrid's gaps of these glasses can miss those of real films by about 2 eV either way. Silica's is 9.9 eV against a measured 8.9 (Afanas'ev and Stesmans, 2000), and MgO's barriers on GaN are 2.3 eV for holes and 0.1 for electrons, against a measured 1.2 and 2.8 (Supardan and colleagues, 2019)."], "quench_ps": 13.8, "partly_crystallised": false, "density_g_cm3": 2.873, "optical_permittivity_zz": 3.148, "gap_ev": {"r2scan": 3.068, "hse06": 4.03, "dielectric_dependent_pbe0": 5.338, "dielectric_dependent_pbe0_with_vibrations": 5.514}, "cations": {"Ca": {"anions_around": 5.312, "median_bond_angstrom": 2.345}, "Si": {"anions_around": 4.0, "median_bond_angstrom": 1.637}}, "largest_force_left_ev_angstrom": 0.04, "structure_from_learned_potential": {"lattice_angstrom": [[12.043, 0.0, 0.0], [0.0, 12.043, 0.0], [0.0, 0.0, 12.043]], "sites_fractional": [["O", 0.2405, 0.0069, 0.5147], ["O", 0.6846, 0.0905, 0.7946], ["O", 0.8364, 0.8192, 0.1488], ["Ca", 0.9509, 0.8756, 0.6905], ["O", 0.7785, 0.9815, 0.9819], ["Ca", 0.438, 0.416, 0.3766], ["Ca", 0.6211, 0.5814, 0.246], ["Si", 0.3158, 0.916, 0.4455], ["Ca", 0.4903, 0.4306, 0.0007], ["Ca", 0.8001, 0.1245, 0.1326], ["Ca", 0.8519, 0.6321, 0.1106], ["O", 0.3281, 0.5429, 0.5368], ["O", 0.1954, 0.1968, 0.7605], ["O", 0.4498, 0.6326, 0.3345], ["O", 0.2376, 0.8559, 0.3517], ["Ca", 0.5687, 0.2523, 0.541], ["Ca", 0.7508, 0.6497, 0.7111], ["Ca", 0.0334, 0.4941, 0.5641], ["O", 0.0194, 0.6914, 0.0429], ["Ca", 0.8969, 0.3927, 0.2293], ["O", 0.0801, 0.3352, 0.1825], ["Ca", 0.5783, 0.1343, 0.9775], ["Ca", 0.6721, 0.8956, 0.1037], ["Ca", 0.8822, 0.1615, 0.4002], ["O", 0.47, 0.6259, 0.969], ["O", 0.245, 0.9538, 0.7819], ["O", 0.3783, 0.8154, 0.5149], ["Si", 0.5823, 0.6786, 0.0224], ["Ca", 0.7711, 0.4165, 0.9511], ["Si", 0.1929, 0.8422, 0.8346], ["O", 0.5767, 0.0672, 0.6059], ["O", 0.9344, 0.0113, 0.523], ["Ca", 0.1141, 0.5213, 0.1045], ["O", 0.132, 0.8838, 0.9506], ["O", 0.9651, 0.4387, 0.3959], ["O", 0.2911, 0.3209, 0.3262], ["Ca", 0.3356, 0.2461, 0.89], ["O", 0.5565, 0.6839, 0.6811], ["Ca", 0.1206, 0.0755, 0.8903], ["O", 0.76, 0.8721, 0.6352], ["O", 0.61, 0.0614, 0.1574], ["Ca", 0.4834, 0.6285, 0.5149], ["O", 0.8471, 0.5384, 0.5871], ["O", 0.5391, 0.9281, 0.7661], ["O", 0.0658, 0.1396, 0.3562], ["Ca", 0.7233, 0.8881, 0.831], ["Ca", 0.8081, 0.3778, 0.6881], ["Ca", 0.533, 0.4888, 0.7107], ["Ca", 0.4781, 0.8128, 0.307], ["O", 0.9078, 0.466, 0.063], ["O", 0.3079, 0.4664, 0.0515], ["O", 0.5516, 0.7358, 0.1448], ["Ca", 0.345, 0.1667, 0.408], ["O", 0.4555, 0.2555, 0.0386], ["Ca", 0.4657, 0.7674, 0.8268], ["Ca", 0.938, 0.8676, 0.9854], ["O", 0.7953, 0.5581, 0.2893], ["O", 0.108, 0.4671, 0.9263], ["Ca", 0.2131, 0.6748, 0.6362], ["Ca", 0.0214, 0.3195, 0.005], ["O", 0.4696, 0.1331, 0.8009], ["O", 0.2148, 0.6472, 0.205], ["Ca", 0.5959, 0.2703, 0.1938], ["Ca", 0.9347, 0.6286, 0.3979], ["Ca", 0.7955, 0.0783, 0.6385], ["Ca", 0.0223, 0.6313, 0.8606], ["Si", 0.5643, 0.0593, 0.7413], ["O", 0.0235, 0.9344, 0.1884], ["O", 0.5809, 0.4498, 0.5189], ["O", 0.695, 0.4803, 0.7899], ["O", 0.7133, 0.2525, 0.0173], ["Ca", 0.845, 0.145, 0.8893], ["O", 0.2002, 0.1888, 0.0176], ["Ca", 0.1128, 0.3218, 0.3729], ["Ca", 0.5892, 0.0508, 0.3397], ["O", 0.4124, 0.9849, 0.3779], ["O", 0.9561, 0.0519, 0.7601], ["Ca", 0.7683, 0.427, 0.4447], ["O", 0.6241, 0.8671, 0.4016], ["O", 0.5239, 0.2236, 0.365], ["O", 0.0944, 0.6578, 0.4929], ["Ca", 0.2912, 0.3061, 0.1393], ["Ca", 0.0765, 0.9582, 0.3987], ["O", 0.6731, 0.5821, 0.0476], ["O", 0.3911, 0.4144, 0.8061], ["Ca", 0.3816, 0.594, 0.156], ["O", 0.5152, 0.4422, 0.1981], ["Ca", 0.2739, 0.5383, 0.8813], ["O", 0.9632, 0.1384, 0.0301], ["O", 0.7805, 0.2551, 0.2756], ["O", 0.6215, 0.7817, 0.946], ["O", 0.8305, 0.9956, 0.286], ["O", 0.144, 0.527, 0.7163], ["Ca", 0.0864, 0.1315, 0.1636], ["Ca", 0.2837, 0.3821, 0.629], ["Ca", 0.0733, 0.1363, 0.6153], ["Ca", 0.3269, 0.0881, 0.6764], ["O", 0.8698, 0.7597, 0.829], ["Ca", 0.8005, 0.8859, 0.4528], ["O", 0.9353, 0.8132, 0.3468], ["Ca", 0.0845, 0.3566, 0.7748], ["O", 0.2816, 0.7384, 0.8478], ["O", 0.3827, 0.2389, 0.5704], ["Si", 0.9054, 0.8909, 0.239], ["Ca", 0.1455, 0.797, 0.1274], ["Ca", 0.5695, 0.8676, 0.5847], ["O", 0.0999, 0.7851, 0.7522], ["O", 0.0972, 0.3177, 0.5801], ["Ca", 0.2459, 0.6622, 0.3854], ["O", 0.9069, 0.3214, 0.8323], ["O", 0.7757, 0.247, 0.5512]]}, "structure_after_r2scan": {"lattice_angstrom": [[12.009, 0.074, 0.227], [0.074, 11.729, -0.116], [0.227, -0.116, 12.282]], "sites_fractional": [["O", 0.2302, 0.0077, 0.5253], ["O", 0.6884, 0.0974, 0.7933], ["O", 0.8323, 0.8272, 0.1454], ["Ca", 0.9554, 0.8672, 0.6841], ["O", 0.768, 0.9883, 0.9804], ["Ca", 0.4352, 0.418, 0.3764], ["Ca", 0.6204, 0.5866, 0.2451], ["Si", 0.3154, 0.9151, 0.4623], ["Ca", 0.5045, 0.4227, 0.0094], ["Ca", 0.7992, 0.1242, 0.1318], ["Ca", 0.8543, 0.6344, 0.114], ["O", 0.3146, 0.5414, 0.5246], ["O", 0.1957, 0.1976, 0.7593], ["O", 0.4445, 0.6321, 0.337], ["O", 0.2508, 0.853, 0.3626], ["Ca", 0.5642, 0.2531, 0.5416], ["Ca", 0.7512, 0.6545, 0.7073], ["Ca", 0.0314, 0.4964, 0.5608], ["O", 0.0198, 0.6928, 0.0387], ["Ca", 0.8972, 0.3934, 0.2296], ["O", 0.0818, 0.3329, 0.18], ["Ca", 0.583, 0.1302, 0.9777], ["Ca", 0.6658, 0.8952, 0.101], ["Ca", 0.8864, 0.162, 0.3988], ["O", 0.4731, 0.6188, 0.9675], ["O", 0.2665, 0.9508, 0.7936], ["O", 0.371, 0.8158, 0.5365], ["Si", 0.5803, 0.6785, 0.02], ["Ca", 0.7773, 0.4216, 0.9504], ["Si", 0.1982, 0.8442, 0.841], ["O", 0.5871, 0.0673, 0.6076], ["O", 0.9353, 0.0082, 0.5185], ["Ca", 0.1153, 0.5197, 0.1004], ["O", 0.1284, 0.8924, 0.951], ["O", 0.9641, 0.4364, 0.3942], ["O", 0.2932, 0.3205, 0.3207], ["Ca", 0.3343, 0.2527, 0.889], ["O", 0.5505, 0.6846, 0.6815], ["Ca", 0.1215, 0.0778, 0.887], ["O", 0.7625, 0.8601, 0.6348], ["O", 0.6085, 0.0631, 0.1646], ["Ca", 0.4744, 0.6284, 0.5171], ["O", 0.8429, 0.5378, 0.5833], ["O", 0.5443, 0.9325, 0.7688], ["O", 0.0706, 0.1345, 0.3479], ["Ca", 0.7246, 0.8898, 0.8304], ["Ca", 0.813, 0.3757, 0.6879], ["Ca", 0.5378, 0.4905, 0.7139], ["Ca", 0.4718, 0.8148, 0.3097], ["O", 0.9119, 0.4634, 0.0644], ["O", 0.3129, 0.4611, 0.0508], ["O", 0.5415, 0.7373, 0.1413], ["Ca", 0.3445, 0.1666, 0.4078], ["O", 0.4531, 0.2486, 0.0357], ["Ca", 0.4618, 0.7743, 0.8295], ["Ca", 0.9358, 0.8738, 0.9826], ["O", 0.7935, 0.5592, 0.289], ["O", 0.1169, 0.4629, 0.9235], ["Ca", 0.2092, 0.6799, 0.6294], ["Ca", 0.0272, 0.316, 0.0035], ["O", 0.4723, 0.1449, 0.7952], ["O", 0.2104, 0.6487, 0.2023], ["Ca", 0.5967, 0.2673, 0.1988], ["Ca", 0.9264, 0.6263, 0.4021], ["Ca", 0.7993, 0.0778, 0.6366], ["Ca", 0.0294, 0.6324, 0.8577], ["Si", 0.5697, 0.0654, 0.7407], ["O", 0.0227, 0.9334, 0.1874], ["O", 0.574, 0.4516, 0.5207], ["O", 0.6978, 0.4807, 0.7919], ["O", 0.7093, 0.2587, 0.0214], ["Ca", 0.8454, 0.1463, 0.8878], ["O", 0.1995, 0.187, 0.0141], ["Ca", 0.1139, 0.3198, 0.3675], ["Ca", 0.5988, 0.0487, 0.3458], ["O", 0.4177, 0.9848, 0.4012], ["O", 0.9539, 0.048, 0.756], ["Ca", 0.7625, 0.4231, 0.4465], ["O", 0.6231, 0.8565, 0.4045], ["O", 0.5253, 0.2246, 0.3682], ["O", 0.084, 0.6709, 0.4954], ["Ca", 0.2919, 0.2999, 0.1374], ["Ca", 0.0778, 0.9504, 0.394], ["O", 0.6767, 0.5857, 0.0477], ["O", 0.3853, 0.4152, 0.7903], ["Ca", 0.3815, 0.5922, 0.1573], ["O", 0.5167, 0.4432, 0.1966], ["Ca", 0.2845, 0.5387, 0.8888], ["O", 0.9627, 0.1314, 0.0252], ["O", 0.7808, 0.2552, 0.2778], ["O", 0.617, 0.7843, 0.9447], ["O", 0.8274, 0.9989, 0.2912], ["O", 0.1303, 0.534, 0.7113], ["Ca", 0.086, 0.1268, 0.1579], ["Ca", 0.2812, 0.3841, 0.6281], ["Ca", 0.0787, 0.1301, 0.6131], ["Ca", 0.3318, 0.0872, 0.6776], ["O", 0.8733, 0.7602, 0.8268], ["Ca", 0.7994, 0.8811, 0.4539], ["O", 0.931, 0.8075, 0.338], ["Ca", 0.084, 0.3593, 0.7711], ["O", 0.2784, 0.7347, 0.8664], ["O", 0.3794, 0.2363, 0.5667], ["Si", 0.9025, 0.8914, 0.238], ["Ca", 0.1456, 0.7968, 0.1144], ["Ca", 0.5684, 0.8645, 0.5886], ["O", 0.1093, 0.7936, 0.755], ["O", 0.0941, 0.3155, 0.5773], ["Ca", 0.2372, 0.6573, 0.3811], ["O", 0.9089, 0.3234, 0.8333], ["O", 0.775, 0.2482, 0.5494]]}, "run_times": ["r²SCAN and HSE06 on the channel's crystal in our DFT code (8 atoms): 8 s on 16 vCPUs (Intel Xeon).", "melt and quench of the insulator on the channel with PET-MAD, 10 runs (285 atoms): 1,334 to 2,200 s each on 16 vCPUs (AMD EPYC).", "r²SCAN relaxation of the stack in our DFT code, 10 runs (381 atoms): 243 to 805 s each on 16 vCPUs (Intel Xeon).", "melt, quench and vibrations of the glass with PET-MAD, on its energy's gradient, 6 runs (111 atoms): 3,617 to 3,742 s each on 4 vCPUs (AMD EPYC).", "r²SCAN relaxation of the glass in our DFT code, 6 runs (111 atoms): 150 to 473 s each on 16 vCPUs (AMD EPYC).", "levels of the glass in our DFT code, once with HSE06 and twice with dielectric-dependent PBE0, 6 runs (111 atoms): 240 to 709 s each on 16 vCPUs (AMD EPYC, Intel Xeon)."]}